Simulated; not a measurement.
{"formula": "Ag2MgSiS4", "space_group": "I-4", "property": "spin–orbit splittings at the band edges", "method": {"name": "r²SCAN with spin–orbit coupling", "program": "dft", "known_error": "In our tests on 11 semiconductors with no atom heavier than tellurium, r²SCAN's split-off energies were typically 5% under the measured ones (in Carrier and Wei, arXiv:cond-mat/0403409), while its gaps are usually too narrow, and its spin splittings have had only one test against measurement (Sakano et al., arXiv:1205.3005)."}, "notes": ["The bands, and so the gap, were made self-consistent with spin–orbit coupling, with no atom moved.", "Coordinates of k are in the reciprocal axes of the conventional cell.", "The remaining notes are on the crystal's structure and ground state.", "r²SCAN puts Cu's and Ag's filled d levels too high, so such a compound's gap is typically 0.6 to 1.1 eV too narrow, and can close."], "structure": {"cell": {"a": 5.713, "c": 10.619}, "sites": [["Ag", "2a", 0, 0, 0], ["Ag", "2c", 0, 0.5, 0.25], ["Mg", "2b", 0, 0, 0.5], ["Si", "2d", 0, 0.5, 0.75], ["S", "8g", 0.2089, 0.276, 0.6348]], "relaxed_in": "r²SCAN", "starting_structure": "a calculated one from the Alexandria database"}, "values": {"r²SCAN_gap_without_the_coupling_eV": 2.26, "r²SCAN_gap_with_the_coupling_eV": 2.24, "valence_top_at": "near k = (0.55, 0.04, 0)", "conduction_bottom_at": "Γ", "valence_spin_splitting_meV": 22, "conduction_spin_splitting_meV": 0, "conduction_spin_splitting_coefficient_α_eV_Å": "under 0.05"}, "ground_state": {"method": "r²SCAN", "program": "dft", "energy_above_hull_meV_per_atom": 6, "magnetic_order": "none"}, "notes_on_the_results": {"notes": ["Without the coupling, neither edge is a threefold level that lies clear of the other bands, so no split-off energy is given.", "Spins at the valence edge: the band's two branches lie 22 meV apart. The edge is a valley away from the k-points at which time reversal makes them meet, so it has no Rashba coefficient. Of such points the band comes nearest to the edge at the zone-boundary point k = (0.5, 0, 0.5), 119 meV lower, near which its branches part by 2αk, with α of 0.13 eV Å along [3 2 2], 0.07 roughly along [2 0 −1], and next to nothing at right angles to both.", "Spins at the conduction edge: the band's two branches lie within 1 meV of each other. Near Γ they have no splitting that is linear in k, or one with a coefficient under 0.05 eV Å."]}, "run_times": {"this_property": ["r²SCAN+SOC single point with band energies (8 atoms, 4×4×4 k-mesh, with a search for the band edges): 49 s on 16 vCPUs (AMD EPYC)."]}}